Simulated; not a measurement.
{"formula": "Ag3TiS4", "space_group": "I-42m", "property": "plasma frequency and Fermi velocity", "method": {"name": "r²SCAN", "program": "The DFT code and BoltzTraP2 26.3.1", "known_error": "In our tests on 28 metals, its plasma frequencies missed the measured ones by 13% in the median and were mostly too high, most of all in the magnets Fe and FeSn, at 1.7 and 2.6 times the measured."}, "notes": ["BoltzTraP2 interpolated the bands from 278 irreducible k-points. The sums over the Fermi surface are at 300 K, without spin–orbit coupling. The plasma frequency is Drude's, unscreened. All electrons are taken to have one mean free path λ, which isn't calculated. Correlations that make electrons heavier are left out."], "structure": {"cell": {"a": 5.672, "c": 11.314}, "sites": [["Ag", "2a", 0, 0, 0], ["Ag", "4d", 0, 0.5, 0.25], ["Ti", "2b", 0, 0, 0.5], ["S", "8i", 0.2317, 0.2317, 0.3846]], "relaxed_in": "r²SCAN", "starting_structure": "a calculated one from the Alexandria database"}, "values": {"plasma_frequency_eV": 1.6, "rms_fermi_velocity_1e5_m_per_s": 1.72, "resistivity_times_mean_free_path_1e-16_ohm_m2": 34.6, "lowest_plasma_frequency_eV": 1.07, "highest_plasma_frequency_eV": 1.8, "resistivity_times_mean_free_path_along_best_axis_1e-16_ohm_m2": 27.8, "resistivity_times_mean_free_path_along_worst_axis_1e-16_ohm_m2": 68.4}, "ground_state": {"method": "r²SCAN", "program": "dft", "energy_above_hull_meV_per_atom": 67, "magnetic_order": "none"}, "notes_on_the_results": {"notes": ["The plasma frequency is 1.80 eV in the ab plane and 1.07 along c, with a root mean square of 1.60. On their own k-mesh, these sums have 0.75 states per eV and atom at the Fermi level.", "The resistivity times λ is 27.8 × 10⁻¹⁶ Ω m² in the ab plane and 68.4 along c, with a harmonic mean of 34.6."]}, "run_times": {"this_property": ["r²SCAN single point with band energies, 2 runs (8 atoms, 245 k-points): 21 s (bands at 46 k-points) and 32 s (bands at 105 k-points) on 4 vCPUs (Intel Xeon).", "r²SCAN single point with band energies, 3 runs (8 atoms, 245 k-points): from 8 s (bands at 278 k-points) to 35 s (bands at 320 k-points) on 16 vCPUs, summing to 53 s.", "BoltzTraP2, band interpolation and Boltzmann transport, 3 runs (8 atoms, 3 bands): from 3 s (46 irreducible k-points) to 3 s (278 irreducible k-points) on 4 vCPUs (AMD EPYC), summing to 9 s.", "Together these used 18 vCPU-minutes."]}}